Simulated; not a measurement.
{"formula": "Pt2NiSi", "space_group": "Fmmm", "property": "band gap", "method": {"name": "HSE06, without phonons or spin–orbit coupling, but for the values that name the coupling", "program": "dft", "known_error": "In our tests HSE06 closed several narrow gaps, of up to 0.3 eV, and an optical one of 0.75 eV. A zero can also be false where the real crystal has a lower symmetry."}, "values": {"band_gap_eV": 0.0, "band_gap_with_spin_orbit_eV": 0.0}, "structure": {"cell": {"a": 7.28, "b": 7.528, "c": 7.758}, "sites": [["Pt", "8f", 0.25, 0.25, 0.25], ["Pt", "8g", 0.1896, 0, 0], ["Ni", "8h", 0, 0.3176, 0], ["Si", "8i", 0, 0, 0.2604]], "relaxed_in": "r²SCAN", "starting_structure": "a calculated one from the Alexandria database"}, "ground_state": {"method": "r²SCAN", "program": "dft", "energy_above_hull_meV_per_atom": 72, "band_gap_eV": 0.0, "band_gap_with_spin_orbit_eV": 0.0, "magnetic_order": "none"}, "notes_on_the_results": {"notes": ["When HSE06 is made self-consistent with spin–orbit coupling, any gap is still under 0.05 eV."]}, "run_times": {"this_property": ["HSE06 single point with band energies (8 atoms, 5×5×5 k-mesh, bands at 11 k-points): 19 s on 16 vCPUs (AMD EPYC).", "HSE06+SOC single point with band energies (8 atoms, 5×5×5 k-mesh, bands at 3 k-points): 2.3 min on 16 vCPUs (AMD EPYC).", "Together these used 42 vCPU-minutes."]}}